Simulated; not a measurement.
{"formula": "C11H10ClN3O", "space_group": "P-1", "property": "electric field gradients and quadrupole couplings", "method": {"name": "r²SCAN+rVV10", "program": "dft", "known_error": "In our tests on 74 crystals, 83 quadrupole couplings of various elements lay typically 10% from the measured ones, and within 25% four times in five, though small ones can be far off."}, "notes": ["The gradients are for atoms at rest. Vzz is the tensor's principal value of largest size. A coupling is the size of eQVzz/h, for the isotope's tabulated quadrupole moment Q (Stone, IAEA, INDC(NDS)-0833, 2021). A site's number counts its element's sites in the structure's order.", "Our tests had no ²H, and no ¹⁴N in a molecule. Where water or a CH₃, NH₃ or NH₄ group turns, a measured coupling is an average, and can be far smaller.", "The remaining notes are on the crystal's structure and ground state.", "In a crystal of molecules, the gap in r²SCAN+rVV10 was typically 35 to 45% narrower than by G₀W₀ in our tests."], "caution": "Some of these results are doubtful; see the notes after them.", "values": {"sites": {"C1": {"Vzz_1e21_V_per_m2": -1.28, "asymmetry": 0.17}, "C2": {"Vzz_1e21_V_per_m2": -2.91, "asymmetry": 0.38}, "C3": {"Vzz_1e21_V_per_m2": 4.9, "asymmetry": 0.2}, "C4": {"Vzz_1e21_V_per_m2": 1.53, "asymmetry": 0.46}, "C5": {"Vzz_1e21_V_per_m2": 2.54, "asymmetry": 0.23}, "C6": {"Vzz_1e21_V_per_m2": -0.76, "asymmetry": 0.94}, "C7": {"Vzz_1e21_V_per_m2": 2.87, "asymmetry": 0.2}, "C8": {"Vzz_1e21_V_per_m2": -3.6, "asymmetry": 0.59}, "C9": {"Vzz_1e21_V_per_m2": -2.89, "asymmetry": 0.62}, "C10": {"Vzz_1e21_V_per_m2": 2.79, "asymmetry": 0.19}, "C11": {"Vzz_1e21_V_per_m2": 2.75, "asymmetry": 0.23}, "H1": {"Vzz_1e21_V_per_m2": 2.71, "asymmetry": 0.03, "isotope": "2H", "quadrupole_coupling_size_MHz": 0.187, "highest_NQR_line_MHz": 0.142}, "H2": {"Vzz_1e21_V_per_m2": 2.84, "asymmetry": 0.07, "isotope": "2H", "quadrupole_coupling_size_MHz": 0.196, "highest_NQR_line_MHz": 0.15}, "H3": {"Vzz_1e21_V_per_m2": 2.85, "asymmetry": 0.03, "isotope": "2H", "quadrupole_coupling_size_MHz": 0.197, "highest_NQR_line_MHz": 0.149}, "H4": {"Vzz_1e21_V_per_m2": 2.83, "asymmetry": 0.06, "isotope": "2H", "quadrupole_coupling_size_MHz": 0.195, "highest_NQR_line_MHz": 0.15}, "H5": {"Vzz_1e21_V_per_m2": 2.8, "asymmetry": 0.03, "isotope": "2H", "quadrupole_coupling_size_MHz": 0.194, "highest_NQR_line_MHz": 0.147}, "H6": {"Vzz_1e21_V_per_m2": 2.86, "asymmetry": 0.06, "isotope": "2H", "quadrupole_coupling_size_MHz": 0.198, "highest_NQR_line_MHz": 0.151}, "H7": {"Vzz_1e21_V_per_m2": 2.78, "asymmetry": 0.05, "isotope": "2H", "quadrupole_coupling_size_MHz": 0.192, "highest_NQR_line_MHz": 0.146}, "H8": {"Vzz_1e21_V_per_m2": 2.77, "asymmetry": 0.04, "isotope": "2H", "quadrupole_coupling_size_MHz": 0.191, "highest_NQR_line_MHz": 0.145}, "H9": {"Vzz_1e21_V_per_m2": 2.86, "asymmetry": 0.05, "isotope": "2H", "quadrupole_coupling_size_MHz": 0.198, "highest_NQR_line_MHz": 0.151}, "H10": {"Vzz_1e21_V_per_m2": 2.7, "asymmetry": 0.03, "isotope": "2H", "quadrupole_coupling_size_MHz": 0.187, "highest_NQR_line_MHz": 0.142}, "O": {"Vzz_1e21_V_per_m2": -18.2, "asymmetry": 0.23, "isotope": "17O", "quadrupole_coupling_size_MHz": 11.2, "highest_NQR_line_MHz": 3.34}, "N1": {"Vzz_1e21_V_per_m2": -9.56, "asymmetry": 0.05, "isotope": "14N", "quadrupole_coupling_size_MHz": 4.72, "highest_NQR_line_MHz": 3.6}, "N2": {"Vzz_1e21_V_per_m2": -8.49, "asymmetry": 0.95, "isotope": "14N", "quadrupole_coupling_size_MHz": 4.19, "highest_NQR_line_MHz": 4.15}, "N3": {"Vzz_1e21_V_per_m2": -5.42, "asymmetry": 0.47, "isotope": "14N", "quadrupole_coupling_size_MHz": 2.68, "highest_NQR_line_MHz": 2.33}, "Cl": {"Vzz_1e21_V_per_m2": 34.9, "asymmetry": 0.1, "Vzz_axis": "towards a neighbouring C", "isotope": "35Cl", "quadrupole_coupling_size_MHz": 68.9, "highest_NQR_line_MHz": 34.5}}}, "structure": {"cell": {"a": 5.359, "b": 6.518, "c": 14.823, "alpha": 85.07, "beta": 79.57, "gamma": 89.37}, "sites": [["C", "2i", -0.0053, 0.125, 0.3429], ["C", "2i", 0.1534, 0.7014, 0.6689], ["C", "2i", 0.1766, 0.0854, 0.4052], ["C", "2i", 0.2103, 0.5208, 0.615], ["C", "2i", 0.2757, 0.4387, 0.1123], ["C", "2i", 0.324, 0.8889, 0.3977], ["C", "2i", 0.3402, 0.3956, 0.8111], ["C", "2i", 0.337, 0.647, 0.0966], ["C", "2i", 0.4016, 0.6038, 0.7942], ["C", "2i", 0.408, 0.3128, 0.1673], ["C", "2i", 0.4725, 0.2693, 0.8659], ["H", "2i", 0.1046, 0.3839, 0.6483], ["H", "2i", 0.1292, 0.3752, 0.0811], ["H", "2i", 0.1593, 0.553, 0.5476], ["H", "2i", 0.1861, 0.3308, 0.7845], ["H", "2i", 0.1931, 0.7581, 0.4136], ["H", "2i", 0.3644, 0.1502, 0.1797], ["H", "2i", 0.412, 0.4842, 0.6068], ["H", "2i", 0.4226, 0.8788, 0.3269], ["H", "2i", 0.4207, 0.1086, 0.8807], ["H", "2i", 0.4593, 0.8801, 0.4446], ["O", "2i", 0.2104, 0.2118, 0.4585], ["N", "2i", 0.0304, 0.0041, 0.7227], ["N", "2i", 0.1785, 0.9222, 0.7752], ["N", "2i", 0.2558, 0.7362, 0.7432], ["Cl", "2i", 0.177, 0.8068, 0.0269]], "relaxed_in": "r²SCAN+rVV10", "starting_structure": "a measured one from the Crystallography Open Database"}, "ground_state": {"method": "r²SCAN+rVV10", "program": "dft", "energy_above_hull_meV_per_atom": 303, "magnetic_order": "none"}, "notes_on_the_results": {"notes": ["By Löwdin's projections, Cl's p orbital along the axis of Vzz holds 1.27 electrons, and the two across it 1.93 each on average. These counts move charge from anions to cations, so they compare only between sites with like neighbours, and to about 0.03 electron. In our tests such counts followed large changes of a gradient, but not always those of about 10%.", "Where the asymmetry is near 1, Vzz's sign and axis say little.", "The remaining notes are on the crystal's structure and ground state.", "Its volume ends 6% smaller than in the measured structure from which it began. The calculation leaves out thermal and zero-point expansion."]}, "run_times": {"this_property": ["r²SCAN+rVV10 single point with electric field gradients (52 atoms, 80 k-points): 22 s on 16 vCPUs (AMD EPYC).", "r²SCAN+rVV10 single point (52 atoms, 80 k-points): 30 s on 16 vCPUs (AMD EPYC).", "Together these used 14 vCPU-minutes."]}}